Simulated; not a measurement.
{"formula": "CaCu2Ga", "space_group": "R-3m", "property": "optical response and colour of a metal", "method": {"name": "r²SCAN", "program": "dft", "known_error": "In our tests on 21 metals, its reflectance near 633 nm missed the measured one by 4 percentage points in the median, but by 19 to 28 in copper, TiN and AuAl₂, and in an earlier test by 38 in VN."}, "notes": ["The spectrum is that of independent particles, without local fields or spin–orbit coupling. The free electrons' damping isn't calculated, but taken as 0.1 eV. The transitions between bands are smeared by 0.1 eV, and their lifetimes, which would smooth peaks and dips, are left out.", "A reflectance is a flat surface's at normal incidence, and the colour is that of its mirror reflection in daylight. They and ε are means over polarisations. The film is free-standing and has that mean ε, and the sunlight is AM1.5G. The sphere is far smaller than the wavelength, and a value for a range is a mean over photon energy. The dip is the lowest clear local minimum from 390 to 750 nm, and its place is only rough.", "r²SCAN puts the filled d bands of Cu too high, so any transitions from them begin too low, in a true metal by some tenths of an eV.", "The lowest plasmon is taken as the first energy at which ε₁ rises through zero with an ε₂ under 2, or under 5 if that zero is sharp. The strongest peak of energy loss can lie far higher."], "structure": {"cell": {"a": 4.195, "c": 14.89}, "sites": [["Ca", "3a", 0, 0, 0], ["Cu", "6c", 0, 0, 0.1917], ["Ga", "3b", 0, 0, 0.5]], "relaxed_in": "r²SCAN", "starting_structure": "a calculated one from the Alexandria database"}, "values": {"unscreened_plasma_energy_of_free_electrons_eV": 6.36, "least_unscreened_plasma_energy_over_polarisations_eV": 3.49, "polarisation_of_plasmon_and_onset": "across c", "lowest_plasmon_eV": 3.31, "interband_onset_eV": null, "width_of_clear_window_above_plasmon_eV": 0.0, "reflectance_percent": {"450 nm": 48, "550 nm": 61, "633 nm": 73, "650 nm": 75}, "permittivity_at_633_nm": {"ε1": -9.6, "ε2": 5.8}, "dip_in_reflectance": {"wavelength_nm": 480, "reflectance_percent": 43}, "interband_ε2": {"0.5 eV": 33, "0.75 eV": 10, "1 eV": 10, "1.25 eV": 15, "1.5 eV": 14, "2 eV": 5.0, "3 eV": 4.4, "5 eV": 5.2}, "plasmonic_quality_−ε1/ε2_at_633_nm": 1.7, "colour_CIELAB": {"L*": 82, "a*": 8, "b*": 13, "C*": 16}, "sunlight_absorbed_by_an_opaque_piece_percent": 31, "daylight_through_a_10_nm_film_percent": 56, "width_of_hyperbolic_range_eV": 0.24, "absorption_of_a_small_sphere_in_water_um2_per_um3": {"400 to 700 nm": 39, "700 to 1350 nm": 3.0}, "mean_interband_ε2_from_800_to_2500_nm": 14}, "ground_state": {"method": "r²SCAN", "program": "dft", "energy_above_hull_meV_per_atom": 13, "magnetic_order": "none"}, "notes_on_the_results": {"notes": ["The free electrons' plasma energy is 6.36 eV (7.4 across c and 3.5 along c). The plasmon is given for light polarised across c, where the crystal conducts best. With the transitions between bands, the lowest plasmon lies at 3.31 eV, where that polarisation's ε₁ rises through zero and ε₂, with the free electrons' part, is 3.1. With such a loss a zero counts only if its width is under a fifth of its energy, and this one's width is 0.56 eV. By axis, the lowest plasmons are: 3.31 eV across c and none under 8 eV (a zero at 0.82 eV is too damped) along c.", "Up to 8 eV, the mean ε₂ of the transitions between bands has local peaks of 17 at 1.4 eV, 6.4 at 2.7 eV and 9.1 at 4.3 eV. For light polarised across c, the ε₂ of the transitions between bands is already over 1 at 0.3 eV, the lowest energy that is looked at, so no onset is given. It is over 1 at the plasmon, so no clear window, in which it would stay under 1, opens there.", "At 633 nm, by axis, ε is −12 + 4.9i across c and −5.4 + 7.6i along c. Depending on the polarisation, it reflects 81% across c and 57% along c, a contrast of 24 points.", "Between 0.5 and 5 eV, a small sphere of it in water absorbs with its most prominent peak at 3.07 eV, where its cross-section for each volume is 76 μm² per μm³ and ε is −2.6 + 3.2i for the polarisation that absorbs most. The sphere's plasmon needs ε₁ near −3.5 and a small ε₂.", "From 0.90 eV to 1.14 eV the crystal is hyperbolic: ε₁ is negative for one polarisation and positive for another, and in both larger in size than ε₂. The loss matters least at 1.00 eV, where ε is −55 + 17i across c and 15 + 7.5i along c. Its lower end is set by the positive ε₁, and just beyond it ε is 5.5 + 5.8i along c. Its upper end is set by the positive ε₁, and just beyond it ε is 21 + 22i along c."]}, "run_times": {"this_property": ["r²SCAN single point with independent-particle optics (4 atoms, 972 k-points, 60 bands, k·p interpolation between the k-points): 42 s on 4 vCPUs (AMD EPYC)."]}}